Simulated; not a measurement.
{"formula": "NaNbOCl4", "space_group": "C2", "property": "refractive index and optical absorption", "method": {"name": "r²SCAN+rVV10 by independent particles, moved to HSE06's gap, without excitons, local fields, phonons or spin–orbit coupling", "program": "dft", "known_error": "In our tests on 54 crystals with direct gaps over 1.2 eV, it missed the refractive index measured below the gap by 3% on average, while Abbe numbers were about a quarter too high, and absorption near the edge was often only half the measured."}, "notes": ["Local fields would lower the index and the absorption most for light polarised perpendicular to its layers. In our tests on four layered semiconductors, that index less the one within the layers was 0.2 to 0.6 too high, so a large birefringence may be half the real one, and a small one many times too small or of the wrong sign.", "The onsets share the error of HSE06's gap. In our tests on 25 oxides of early transition metals to which it gave 2 to 4 eV, HSE06 missed the measured gap, mostly an edge of absorption, by 0.4 eV on average, and was usually too wide.", "Coordinates of k are in the reciprocal axes of the conventional cell.", "The remaining notes are on the crystal's structure and ground state.", "The gap of a halide in r²SCAN+rVV10 is typically 25 to 35% too narrow, by our tests."], "structure": {"cell": {"a": 12.46, "b": 3.919, "c": 6.828, "beta": 108.29}, "sites": [["Na", "2a", 0, 0, 0], ["Nb", "2b", 0, 0.547, 0.5], ["O", "2b", 0, 0.9985, 0.5], ["Cl", "4c", 0.1295, 0.4908, 0.3038], ["Cl", "4c", 0.1494, 0.4821, 0.815]], "relaxed_in": "r²SCAN+rVV10", "starting_structure": "a calculated one, made by putting other elements into a structure from the Materials Project or the Crystallography Open Database and relaxing it with the learned potential PET-OMat"}, "values": {"refractive_index_at_long_wavelengths": 1.97, "electronic_permittivity": 3.9, "refractive_index_at_589_nm": 2.06, "refractive_index_at_589_nm_by_polarisation": {"along b": 1.97, "at 7° from a": 2.06, "nearly perpendicular to the ab plane": 2.14}, "birefringence_at_long_wavelengths": 0.127, "birefringence_at_589_nm": 0.172, "abbe_number": 14, "onset_of_direct_absorption_at_1_per_μm_eV": 3.65, "onset_above_band_gap_eV": 0.11, "onset_of_direct_absorption_at_10_per_μm_eV": 3.86, "direct_absorption_at_589_nm_per_μm": 0, "efficiency_of_an_ideal_solar_cell_0.5_μm_thick_by_direct_absorption_percent": 0.7}, "ground_state": {"method": "r²SCAN+rVV10", "program": "dft", "energy_above_hull_meV_per_atom": 18, "magnetic_order": "none"}, "notes_on_the_results": {"notes": ["Every transition is moved up by 0.86 eV, which makes the least direct gap 3.62 eV, as in HSE06. The band gap in HSE06 is 3.54 eV, and without phonons nothing is absorbed between the two.", "The transition across r²SCAN+rVV10's least direct gap, at a point near k = (0.33, 0, 0.03), is weak: its Kane energy 2|p|²/m is 0.04 eV, as a mean over polarisations. The first transition at that point whose mean Kane energy is 1 eV or more lies 0.86 eV higher.", "Some polarisation reaches 1 per μm at 3.62 eV, and at 4.17 eV all of them do, a spread of 0.55 eV. The first polarisation lies at 38° from a and the last along b, 90° apart.", "Up to 11 eV, the mean ε₂, smoothed by 0.1 eV, has 6 peaks, of which the lowest in energy and the most prominent are 4.2 at 4.1 eV, 4.1 at 5.0 eV, 3.9 at 7.0 eV and 3.0 at 7.9 eV."]}, "run_times": {"this_property": ["HSE06 single point with band energies (7 atoms, 72 k-points, bands at 5 k-points): 16 s on 16 vCPUs (Intel Xeon).", "r²SCAN+rVV10 single point with independent-particle optics (7 atoms, 108 k-points, 64 bands, k·p interpolation between the k-points): 57 s on 4 vCPUs (Intel Xeon).", "r²SCAN+rVV10 single point with independent-particle optics (7 atoms, 108 k-points, 1 k-point for the optics, 20 empty bands): 46 s on 4 vCPUs (Intel Xeon).", "Together these used 11 vCPU-minutes."]}}